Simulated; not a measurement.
{"formula": "C12H12Dy2N2O16", "space_group": "P-1", "property": "effective masses", "method": {"name": "r²SCAN+rVV10 without spin–orbit coupling or phonons, as the bare bands' conductivity masses, averaged over each edge's carriers at 300 K", "program": "Our DFT code and BoltzTraP2 26.3.1"}, "notes": ["A carrier's mass is the harmonic mean over directions.", "The distance to the next band is the least at one k-point, among the states within 0.1 eV of the edge.", "Real 4f levels, which are left out, can lie within the gap, and then take the place of a band edge.", "Values are capped at 50 mₑ. A heavier mass is only rough, and the interpolation's noise can make it far too light.", "Coordinates of k are in the reciprocal axes of the conventional cell.", "The remaining notes are on the crystal's structure and ground state.", "Dy is calculated as trivalent, with its 4f electrons held in the core, so their moment and levels are left out. Its PAW file is pslibrary's, regenerated with an added f projector that was set by agreement with VASP.", "The gap in r²SCAN+rVV10 is usually too narrow, but the 4f levels that are left out, above all Pr's and Tb's, can really lie inside a wide gap, and make the real one narrower still."], "caution": "Some of these results are doubtful; see the notes after them.", "structure": {"cell": {"a": 6.619, "b": 7.749, "c": 9.122, "alpha": 95.53, "beta": 112.1, "gamma": 94.25}, "sites": [["N", "2i", 0.0673, 0.3758, 0.4104], ["H", "2i", 0.0204, 0.8246, 0.7814], ["H", "2i", 0.0384, 0.7774, 0.4503], ["H", "2i", 0.068, 0.435, 0.908], ["H", "2i", 0.1071, 0.239, 0.8874], ["H", "2i", 0.2391, 0.2944, 0.272], ["H", "2i", 0.2473, 0.7375, 0.6281], ["Dy", "2i", 0.379, 0.7655, 0.2153], ["C", "2i", 0.0971, 0.6778, 0.5283], ["C", "2i", 0.1253, 0.2372, 0.32], ["C", "2i", 0.1621, 0.5387, 0.4347], ["C", "2i", 0.2363, 0.0996, 0.4208], ["C", "2i", 0.3897, 0.0372, 0.9832], ["C", "2i", 0.417, 0.5304, 0.9244], ["O", "2i", -0.0048, 0.6833, 0.0951], ["O", "2i", 0.2404, 0.956, 0.3475], ["O", "2i", 0.3023, 0.5818, 0.38], ["O", "2i", 0.2804, 0.9918, 0.0614], ["O", "2i", 0.2824, 0.6263, 0.9461], ["O", "2i", 0.3148, 0.1363, 0.5702], ["O", "2i", 0.3378, 0.139, 0.8788], ["O", "2i", 0.4257, 0.4771, 0.7936]], "relaxed_in": "r²SCAN+rVV10", "starting_structure": "a measured one from the Crystallography Open Database"}, "values": {"electron_mass_mₑ": 8.6, "electron_masses_by_direction_mₑ": {"along b": 2.9, "normal to the bc plane": "over 50", "at 6° from c": "over 50"}, "electron_density_of_states_mass_mₑ": 13, "effective_density_of_conduction_states_at_300_K_per_cm3": 1.2e+21, "conduction_bottom_at": "Γ", "distance_to_the_next_conduction_band_eV": 0.21, "hole_mass_mₑ": 7.3, "hole_masses_by_direction_mₑ": {"at 19° from [1−10]": 5.0, "at 25° from a": 6.4, "at 10° from the normal to the ab plane": 19}, "hole_density_of_states_mass_mₑ": 7.4, "effective_density_of_valence_states_at_300_K_per_cm3": 5e+20, "valence_top_at": "zone-boundary point k = (0, 0, 0.5)", "distance_to_the_next_valence_band_eV": 0.07}, "ground_state": {"method": "r²SCAN+rVV10", "program": "our DFT code", "energy_above_hull_meV_per_atom": 122, "magnetic_order_without_4f_moments": "none"}, "notes_on_the_results": {"notes": ["The conduction band comes within 0.02 eV of its bottom at the zone-boundary point k = (0, 0, 0.5) too.", "Electrons, whose edge lies at Γ: 2.93 mₑ along b, 230 normal to the bc plane and 420 at 6° from c, with a harmonic mean of 8.63. Their band comes within 0.02 eV of that edge at the zone-boundary point k = (0, 0, 0.5), where the gap counts as direct. Their density-of-states mass, with all bands and valleys, is 13.1 mₑ. At the edge's own wavevector, the next band lies 0.42 eV higher. Among the states within 0.1 eV of the edge, that vertical distance falls to about 0.21 eV.", "HSE06 puts the valence top at Γ, so the holes' masses may differ from these."], "on_the_method": {"known_error": "We have no test on bands as narrow as its electrons' and holes', whose masses depend strongly on the functional, and whose real carriers often hop as small polarons."}}, "run_times": {"this_property": ["Our DFT code, r²SCAN+rVV10 single point with band energies, 6 runs (44 atoms, 32 k-points): from 9 s (bands at 1 k-point) to 66 s (bands at 320 k-points) on 16 vCPUs (AMD EPYC), summing to 3.0 min.", "BoltzTraP2, band interpolation and Boltzmann transport (44 atoms, 7 bands, 359 irreducible k-points): 6 s on 4 vCPUs (AMD EPYC).", "Together these used 48 vCPU-minutes."]}}